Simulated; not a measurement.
{"step": "As–H → bare As + H on a nearby anion", "site": "a dangling bond on As, backed by two Ga and one Al", "place": "1.0 Å into the GaAs from interface 2, the lower As-terminated (001) face of GaAs under Al₂O₃", "stack": "Al₂O₃ on As-terminated GaAs(001)", "series": ["the step X–H → bare X + H on a nearby anion (X is the site's own atom), at the dangling bonds in a stack of Al₂O₃ on As-terminated GaAs(001)"], "model": "The clean cell has 242 atoms and is 11.3 × 11.3 Å in the plane. It repeats 19 Å of GaAs and 12 Å of amorphous Al₂O₃, with no vacuum. The cell is a periodic stack of 19 Å of GaAs(001), at its own r²SCAN lattice in the plane, and 12 Å of amorphous Al₂O₃, of about 3.1 g/cm³. The channel's two faces have 12 As–Al and 4 As–H bonds, and 4 As–As between their own atoms. The film has just enough oxygen to close every shell. The learned potentials NEP89 and PET-MAD melted the film and cooled it over about 110 ps, with restraints that kept the faces' chosen bonds, the layers and a small dipole, and kept it from crystallising. It was chosen from several such quenches for a clean gap and a weak field in the channel, in r²SCAN. r²SCAN made and undid 24 defects in it, to let it settle, and relaxed its atoms and its period. A real interface has many local structures, and this is only one model. Its faces' As was allowed to bond to the film's metal but not to O, which sets a large dipole. Eight As atoms there are threefold. In HSE06 the film's bands, and probably its defects' levels with them, lie 1.0 eV lower against the channel than on a cation-terminated (001) face, and the barrier for electrons is 0.4 eV in place of 1.4. Measured barriers are nearer the latter.", "method": "Plane-wave PAW DFT in our DFT code, with waves that fade out about a cutoff of 510 eV and end at 561, the one k-point (¼, ¼, ¼) and 0.01 eV of Gaussian smearing. A model of springs sketched routes for this step, with its possible partners and the sides from which they meet. A learned potential followed those, and proposed 2 routes. The meta-GGA r²SCAN took a single point at each one's top, and relaxed the ends of each, with all atoms free in a fixed lattice. It ran a climbing-image nudged elastic band of five inner images on 2 of them, and the one with about the lowest top is given, with a preference for the named bonds and for low ends. The screened hybrid HSE06 then relaxed that route's ends and band again. The values in the double range-separated hybrid HISS are single points on HSE06's structures. The values in the GGA RPBE are single points on r²SCAN's structures. The periodic images of each stage's fitted dipole are removed by this study's own model of layered dielectrics. Every functional's start, top and end were solved with a search for lower electronic states. This is one step at one site of one model, and another mechanism can be lower. The energies have no vibrations, tunnelling or temperature.", "known_errors": "Against 10 measured activation energies of H₂'s reaction with dangling bonds and of the H's loss, with zero-point terms, HSE06 was 0.35 eV off on average (16% of their size). That missed our marks, but beat predicting no change between like cases. The others' mean misses were: HISS 0.36 eV (17%), r²SCAN 0.39 eV (18%). At the Si and Ge of a channel, its barriers counted from H₂ in the gas were on average 0.33 eV too low (21%), and its energies to free an H atom 0.48 eV too high (18%). Some of the measured barriers count from H₂ dissolved in the oxide, which could move that first error by 0.1 eV (6%) either way. Those are all in Si, SiGe, SiC or SiO₂, and no other material's, passivant's or step's energy was checked. In 162 cases drawn at random, a wider search from another seed found a top over 0.1 eV lower in r²SCAN for 11, by up to 1.05 eV (65% of its barrier). In 124 cases, VASP's r²SCAN barrier on the same structures differed by 0.01 eV on average (0.9%).", "conventions": "The reaction energy is the end's less the start's. Each is this route's own local minimum, with the reactants or the products side by side, and their lowest form can lie well under it. Atoms keep their numbers in the clean stack, but for added ones and the site's own H, which follow those, and z runs across the layers. Each near atom is given in one periodic image, so a bond may cross the cell's edge. An IAO charge is an atom's charge in our DFT code's intrinsic atomic orbitals.", "bonds_in_HSE06": {"broken": ["As3–H243", "O132–Al174"], "formed": ["As3–Al184", "O125–Al217", "O196–H243"]}, "barrier_eV": {"HSE06": 1.82, "HISS": 2.05, "r²SCAN": 1.82, "RPBE": 1.62}, "reverse_barrier_eV": {"HSE06": 0.56, "HISS": 0.67, "r²SCAN": 0.47, "RPBE": 0.39}, "reaction_energy_eV": {"HSE06": 1.25, "HISS": 1.38, "r²SCAN": 1.35, "RPBE": 1.22}, "eV over the neutral passivated site alone": {"start": {"HSE06": 0.04, "HISS": 0.01, "r²SCAN": 0.02, "RPBE": 0.07}, "top": {"HSE06": 1.86, "HISS": 2.06, "r²SCAN": 1.83, "RPBE": 1.69}, "end": {"HSE06": 1.29, "HISS": 1.38, "r²SCAN": 1.37, "RPBE": 1.29}}, "agreement_of_the_functionals": {"spread_of_the_barrier": "0.43 eV, or 24% of HSE06's barrier", "all_give_the_reaction_energy_one_sign": true}, "paths": {"HSE06": {"distance_along_it_angstrom": [0.0, 0.57, 1.19, 1.9, 2.48, 3.27, 3.96], "uncorrected_energy_eV": [0.0, 0.02, 0.16, 0.78, 1.82, 1.3, 1.26], "lengths_angstrom": {"As3–Al184": [3.25, 3.21, 3.07, 2.8, 2.71, 2.63, 2.62], "As3–H243": [1.54, 1.54, 1.54, 1.58, 2.02, 2.86, 3.04], "O125–Al217": [2.67, 2.65, 2.52, 2.36, 2.33, 2.28, 2.21], "O132–Al174": [2.12, 2.13, 2.22, 2.26, 2.27, 2.3, 2.48], "O196–H243": [2.79, 2.72, 2.47, 1.94, 1.26, 0.98, 0.98]}}, "r²SCAN": {"distance_along_it_angstrom": [0.0, 0.62, 1.16, 1.82, 2.45, 3.16, 3.8], "uncorrected_energy_eV": [0.0, 0.04, 0.16, 0.72, 1.82, 1.41, 1.36], "lengths_angstrom": {"As3–Al184": [3.27, 3.2, 3.08, 2.83, 2.71, 2.65, 2.63], "As3–H243": [1.54, 1.55, 1.54, 1.58, 2.05, 2.81, 3.05], "O125–Al217": [2.68, 2.64, 2.53, 2.39, 2.35, 2.3, 2.24], "O132–Al174": [2.13, 2.15, 2.26, 2.31, 2.32, 2.36, 2.51], "O196–H243": [2.79, 2.63, 2.47, 1.98, 1.25, 0.99, 0.98]}}}, "hydrogen's_vibrations_in_r²SCAN": {"moving_atoms_with_all_others_held": ["H243"], "harmonic_modes_per_cm": {"start": [560, 610, 2013], "top": ["1279i", 1025, 1228], "end": [664, 892, 3314]}, "zero_point_energy_to_add_eV": {"barrier": {"H": -0.058, "D": -0.041}, "reverse_barrier": {"H": -0.162, "D": -0.115}, "reaction_energy": {"H": 0.105, "D": 0.074}}}, "rates": {"about": "Estimates as (kT/h) exp(−barrier/kT), with any zero-point term above, and with no entropy or tunnelling. They are for atoms that already lie as at that end, so the supply of a reactant isn't in them. A barrier under 0.15 eV has none, nor has a path with no top between its ends, or an end that is held or that lies over a dip. The isotope ratio is from the harmonic partition functions of the modes above. An error of 0.1 eV is a factor of 18 at 125 °C, and of 6 at 400 °C.", "forward at 125 °C": {"log10_per_second": {"HSE06": -9.4, "HISS": -12.3, "r²SCAN": -9.4, "RPBE": -6.9}, "spread_in_decades": 5.4, "rate_over_that_with_D_for_every_moving_H": 1.9}, "forward at 400 °C": {"log10_per_second": {"HSE06": 0.0, "HISS": -1.8, "r²SCAN": 0.0, "RPBE": 1.5}, "spread_in_decades": 3.3, "rate_over_that_with_D_for_every_moving_H": 1.7}, "reverse at 125 °C": {"log10_per_second": {"HSE06": 7.9, "HISS": 6.5, "r²SCAN": 9.0, "RPBE": 10.0}, "spread_in_decades": 3.5, "rate_over_that_with_D_for_every_moving_H": 4.4}, "reverse at 400 °C": {"log10_per_second": {"HSE06": 10.2, "HISS": 9.3, "r²SCAN": 10.8, "RPBE": 11.4}, "spread_in_decades": 2.1, "rate_over_that_with_D_for_every_moving_H": 2.5}}, "electrons_in_HSE06": {"gap of GaAs, eV": 1.25, "start": {"iao_charges": {"H243": -0.02, "As3": -0.12, "O196": -0.9}}, "top": {"iao_charges": {"H243": 0.27, "As3": -0.37, "O196": -0.8}}, "end": {"iao_charges": {"H243": 0.41, "As3": -0.38, "O196": -0.74}}}, "ends_in_HSE06": {"start": [{"atom": "H243", "bonds_angstrom": {"As3": 1.543}}, {"atom": "As3", "bonds_angstrom": {"H243": 1.543, "Ga11": 2.433, "Ga12": 2.458}, "bond_angles_degrees": [95.5, 96.0, 103.4]}, {"atom": "O196", "bonds_angstrom": {"Al214": 1.767, "Al184": 1.837, "Al180": 1.892}, "bond_angles_degrees": [100.0, 100.7, 143.5]}], "end": [{"atom": "H243", "bonds_angstrom": {"O196": 0.98}}, {"atom": "As3", "bonds_angstrom": {"Ga11": 2.42, "Ga12": 2.433, "Al184": 2.623}, "bond_angles_degrees": [98.2, 119.5, 127.0]}, {"atom": "O196", "bonds_angstrom": {"H243": 0.98, "Al214": 1.84, "Al184": 2.058, "Al180": 2.169}, "bond_angles_degrees": [92.9, 95.3, 101.9, 102.6, 111.5, 142.3]}]}, "near_atoms_in_HSE06_angstrom": {"start": {"H243": [-0.45, 1.23, 0.58], "O196": [-0.04, -0.74, -1.35], "As3": [0.56, 2.17, 1.28], "Al184": [-0.05, 1.06, -1.72], "Al180": [-1.9, -1.09, -1.4], "O125": [1.78, 1.22, -1.43], "O215": [-1.88, 0.88, -1.85], "Al214": [0.61, -2.29, -1.89], "Al154": [2.81, -0.14, -0.83], "Ga12": [1.6, 0.41, 2.66], "As2": [2.42, -1.39, 1.23], "As6": [-2.82, -1.39, 0.98], "O225": [-1.24, -2.87, -1.73], "O208": [-0.09, 2.94, -1.78], "O181": [0.03, 0.96, -3.57], "O148": [2.69, -1.48, -2.04], "Al221": [1.83, 3.06, -1.63], "O194": [-1.82, -1.18, -3.5], "Ga11": [-1.06, 3.18, 2.79], "O158": [1.57, -3.73, -1.37], "Al223": [-1.64, 0.47, -4.01], "Al217": [1.65, 1.42, -4.09], "O177": [0.6, -2.78, -3.63], "Al216": [-1.12, -2.67, -4.05], "Al174": [2.37, 4.38, -4.62], "O132": [0.82, 5.71, -4.07]}, "top, those over 0.1 Å from the start": {"H243": [0.0, 0.0, 0.0], "O196": [-0.04, -0.65, -1.08], "As3": [0.38, 1.71, 1.01], "Al184": [-0.1, 1.24, -1.62], "Al180": [-1.99, -1.03, -1.33], "O125": [1.81, 1.26, -1.61], "O215": [-1.9, 0.93, -1.73], "Ga12": [1.58, 0.28, 2.56], "As2": [2.52, -1.47, 1.14], "As6": [-2.89, -1.49, 1.0], "O225": [-1.22, -2.77, -1.67], "O208": [-0.08, 3.07, -1.82], "O181": [0.0, 0.99, -3.48], "Ga11": [-1.07, 2.93, 2.57], "Al217": [1.67, 1.4, -3.93], "O177": [0.6, -2.67, -3.58], "O132": [0.76, 5.82, -4.02]}, "end, those over 0.1 Å from the start": {"H243": [0.11, -0.82, -0.12], "O196": [0.02, -0.79, -1.09], "As3": [0.47, 2.0, 0.97], "Al184": [-0.12, 1.23, -1.47], "Al180": [-2.11, -1.1, -1.36], "O125": [1.81, 1.21, -1.62], "O215": [-1.91, 0.83, -1.66], "Al214": [0.52, -2.38, -1.87], "Ga12": [1.54, 0.44, 2.49], "O208": [-0.1, 3.04, -1.84], "O181": [0.0, 0.91, -3.39], "Ga11": [-1.01, 3.07, 2.56], "Al217": [1.67, 1.33, -3.82], "Al174": [2.45, 4.28, -4.64], "O132": [0.66, 5.87, -3.98]}}, "other_routes_in_r²SCAN": ["Its top lies 0.01 eV over the given one's."], "run_times": ["r²SCAN relaxation in our DFT code (242 atoms): 146 s on 16 vCPUs (AMD EPYC).", "r²SCAN single point with a search for lower states in our DFT code, 4 runs (242 atoms): 100 to 268 s each on 32 vCPUs (AMD EPYC, Intel Xeon).", "sketches of the reaction's routes from a model of springs: 4 s on 2 vCPUs (AMD EPYC).", "searches for saddles and their ends with a learned potential, and not DFT (242 atoms): 20 s on one shared H100.", "r²SCAN single point in our DFT code, 2 runs (242 atoms): 58 to 86 s each on 16 vCPUs (AMD EPYC).", "r²SCAN relaxation of a reaction's end in our DFT code, 4 runs (242 atoms): 166 to 572 s each on 16 vCPUs (Intel Xeon).", "r²SCAN elastic band in our DFT code, 2 runs (242 atoms): 927 to 938 s each on 32 vCPUs (Intel Xeon).", "HSE06 relaxation in our DFT code (242 atoms): 32 s on one H200.", "HSE06 single point with a search for lower states in our DFT code (242 atoms): 48 s on one H200.", "HSE06 relaxation of a reaction's end in our DFT code, 2 runs (242 atoms): 325 to 373 s each on 32 vCPUs (AMD EPYC, Intel Xeon).", "HSE06 elastic band in our DFT code (242 atoms): 109 s on one H100.", "HSE06 single point with a search for lower states in our DFT code, 3 runs (242 atoms): 46 to 47 s each on one H100.", "HISS single point with a search for lower states in our DFT code, 3 runs (242 atoms): 62 to 63 s each on one H100.", "HISS single point with a search for lower states in our DFT code (242 atoms): 74 s on one H200.", "RPBE single point with a search for lower states in our DFT code, 4 runs (242 atoms): 111 to 179 s each on 32 vCPUs (AMD EPYC, Intel Xeon).", "r²SCAN displacements of hydrogen in our DFT code, 3 runs (242 atoms): 269 to 343 s each on 16 vCPUs (AMD EPYC, Intel Xeon 6975P-C)."]}